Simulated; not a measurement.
{"formula": "BaZn2Ga2", "space_group": "P4/nmm", "property": "relaxed structure and formation energy", "method": {"name": "r²SCAN", "program": "dft", "known_error": "On alloys and other crystals with few anions or none in our tests, it missed measured formation enthalpies by 0.05 eV per atom and volumes by 1.5% on average. Its competing phases and elements may have used any of our builds. Put on one zero, their energies agreed within 0.13 meV per atom in nine of ten, but about one magnetic run in fifty ended in another state."}, "notes": ["A learned potential took the relaxation's first steps, and DFT finished it. No distortion of lower symmetry was looked for, except any that an order of spins or orbitals brings, so the crystal may be unstable against one.", "The hull is built from a list of measured and predicted phases of these elements, in the same method. Most of those were relaxed by a learned potential and then loosely by DFT, which in a few left the potential's cell as it was.", "The states at the Fermi level are averaged over about 0.1 eV.", "A label such as Zn1 counts that element's sites, in the structure's order.", "The formation energy is relative to bcc Ba, hcp Zn and α-Ga."], "values": {"formation_energy_eV_per_atom": -0.374, "energy_above_hull_meV_per_atom": 37, "cohesive_energy_eV_per_atom": 2.51, "band_gap_eV": 0.0, "states_at_fermi_level_per_eV_per_atom": 0.4, "unenhanced_sommerfeld_coefficient_mJ_per_K2_per_mol_of_atoms": 0.95, "density_g_per_cm3": 6.17, "volume_Å3_per_atom": 21.94, "magnetic_order": "none", "dimensions_of_bonding": 3, "is_polar": false, "nearest_neighbours_Å": {"Zn–Ga": 2.62, "Ba–Zn": 3.43}, "neighbours": {"Ba": "8 Zn (4 at 3.43 and 4 at 3.53 Å) and 8 Ga (4 at 3.44 and 4 at 3.56 Å)", "Zn1": "4 Ga at 2.62 Å, 4 Zn at 3.16 Å and 4 Ba at 3.53 Å [distorted cuboctahedron]", "Zn2": "5 Ga (4 at 2.65 and 1 at 2.70 Å) and 4 Ba at 3.43 Å", "Ga1": "4 Zn at 2.65 Å, 4 Ga at 3.16 Å and 4 Ba at 3.56 Å [distorted cuboctahedron]", "Ga2": "5 Zn (4 at 2.62 and 1 at 2.70 Å) and 4 Ba at 3.44 Å"}, "lowest_mixture_of_other_formulas": [{"formula": "BaZn13", "space_group": "Fm-3c", "share_of_atoms": 0.431, "formation_energy_eV_per_atom": -0.216, "structure_is_from": "the Materials Project"}, {"formula": "BaGa2", "space_group": "P6/mmm", "share_of_atoms": 0.415, "formation_energy_eV_per_atom": -0.577, "structure_is_from": "the Materials Project"}, {"formula": "BaGa4", "space_group": "I4/mmm", "share_of_atoms": 0.154, "formation_energy_eV_per_atom": -0.509, "structure_is_from": "the Materials Project"}], "energy_above_that_mixture_meV_per_atom": 37}, "structure": {"origin_choice": 2, "cell": {"a": 4.465, "c": 11.005}, "sites": [["Ba", "2c", 0.25, 0.25, 0.2485], ["Zn", "2a", 0.75, 0.25, 0], ["Zn", "2c", 0.25, 0.25, 0.6291], ["Ga", "2b", 0.75, 0.25, 0.5], ["Ga", "2c", 0.25, 0.25, 0.8747]], "relaxed_in": "r²SCAN", "before_relaxation": {"source": "a calculated one from the Alexandria database", "space_group": "P4/nmm", "origin_choice": 2, "cell": {"a": 4.542, "c": 11.021}, "sites": [["Ba", "2c", 0.25, 0.25, 0.2483], ["Zn", "2a", 0.75, 0.25, 0], ["Zn", "2c", 0.25, 0.25, 0.6297], ["Ga", "2b", 0.75, 0.25, 0.5], ["Ga", "2c", 0.25, 0.25, 0.874]]}}, "notes_on_the_results": {"notes": ["Another structure of this formula, one from OQMD in space group I4/mmm, lies 15 meV per atom below the crystal. That structure has a formation energy of −0.390 eV per atom and 22.0 Å³ per atom, and is listed with 5 atoms in its primitive cell. On its own mesh of k-points, that structure's gap is zero in r²SCAN.", "No lower state came from starting with parallel spins."]}, "run_times": {"relaxation_and_ground_state": ["The learned potential PET-MAD, first guess at the structure, which DFT may not use (10 atoms): 11 s on 4 vCPUs (Intel Xeon).", "r²SCAN single point, 5 runs (10 atoms): from 5 s (144 k-points, light settings) to 14 s (75 k-points, spin-polarised) on 4 vCPUs (AMD EPYC), summing to 40 s.", "r²SCAN relaxation (10 atoms, 196 k-points, 5 steps): 11 s on 16 vCPUs (AMD EPYC).", "r²SCAN single point with band energies (10 atoms, 196 k-points, bands at 121 k-points): 6 s on 16 vCPUs (AMD EPYC).", "Together these used 7.9 vCPU-minutes."]}}